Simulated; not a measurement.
{"formula": "Pt6ZnIn", "space_group": "P4/mmm", "property": "relaxed structure and formation energy", "method": {"name": "r²SCAN", "program": "our DFT code", "known_error": "On alloys and other crystals with few anions or none in our tests, it missed measured formation enthalpies by 0.05 eV per atom and volumes by 1.5% on average. Its competing phases and elements may have used any of our builds. Put on one zero, their energies agreed within 0.13 meV per atom in nine of ten, but about one magnetic run in fifty ended in another state."}, "notes": ["A learned potential took the relaxation's first steps, and DFT finished it. No distortion of lower symmetry was looked for, except any that an order of spins or orbitals brings, so the crystal may be unstable against one.", "The values with spin–orbit coupling rest on a further run, with no atom moved. All the others leave it out. In our tests on six compounds, our DFT code and VASP differed by 0.01 eV per atom on average in the coupling's effect on the formation energy.", "The hull is built from a list of measured and predicted phases of these elements, in the same method. Most of those were relaxed by a learned potential and then loosely by DFT, which in a few left the potential's cell as it was.", "In our tests the cohesive energies of 22 transition metals missed by 0.4 eV per atom on average, and a compound carries its elements' errors in proportion.", "The states at the Fermi level are averaged over about 0.1 eV.", "A label such as Pt1 counts that element's sites, in the structure's order.", "The formation energy is relative to fcc Pt, hcp Zn and tetragonal In.", "Our list of phases has no other structure of this formula, so none was compared."], "structure": {"cell": {"a": 3.96, "c": 7.895}, "sites": [["Pt", "1a", 0, 0, 0], ["Pt", "1b", 0, 0, 0.5], ["Pt", "4i", 0, 0.5, 0.2402], ["Zn", "1c", 0.5, 0.5, 0], ["In", "1d", 0.5, 0.5, 0.5]], "relaxed_in": "r²SCAN", "before_relaxation": {"source": "a calculated one from the Alexandria database", "space_group": "P4/mmm", "cell": {"a": 3.993, "c": 7.971}, "sites": [["Pt", "1a", 0, 0, 0], ["Pt", "1b", 0, 0, 0.5], ["Pt", "4i", 0, 0.5, 0.2404], ["Zn", "1c", 0.5, 0.5, 0], ["In", "1d", 0.5, 0.5, 0.5]]}}, "values": {"formation_energy_eV_per_atom": -0.393, "energy_above_hull_meV_per_atom": 6, "cohesive_energy_eV_per_atom": 5.14, "band_gap_eV": 0.0, "states_at_fermi_level_per_eV_per_atom": 0.8, "unenhanced_sommerfeld_coefficient_mJ_per_K2_per_mol_of_atoms": 1.89, "density_g_per_cm3": 18.12, "volume_Å3_per_atom": 15.48, "magnetic_order": "none", "formation_energy_with_spin_orbit_eV_per_atom": -0.365, "band_gap_with_spin_orbit_eV": 0.0, "states_at_fermi_level_with_spin_orbit_per_eV_per_atom": 0.83, "dimensions_of_bonding": 3, "is_polar": false, "nearest_neighbours_Å": {"Pt–Pt": 2.74, "Pt–Zn": 2.74, "Pt–In": 2.8}, "neighbours": {"Pt1": "8 Pt at 2.74 Å and 4 Zn at 2.80 Å [cuboctahedron]", "Pt2": "4 In at 2.80 Å and 8 Pt at 2.85 Å [cuboctahedron]", "Pt3": "8 Pt (2 at 2.74, 4 at 2.80 and 2 at 2.85 Å), 2 Zn at 2.74 Å and 2 In at 2.85 Å [cuboctahedron]", "Zn": "12 Pt (8 at 2.74 and 4 at 2.80 Å) [cuboctahedron]", "In": "12 Pt (4 at 2.80 and 8 at 2.85 Å) [cuboctahedron]"}, "shortest_distances_of_other_pairs_Å": {"Zn–In": 3.95, "Zn–Zn": 3.96, "In–In": 3.96}, "lowest_mixture_of_other_formulas": [{"formula": "Pt3In", "space_group": "Pm-3m", "share_of_atoms": 0.5, "formation_energy_eV_per_atom": -0.433, "structure_is_from": "the Materials Project"}, {"formula": "Pt3Zn", "space_group": "Pm-3m", "share_of_atoms": 0.5, "formation_energy_eV_per_atom": -0.364, "structure_is_from": "the Materials Project"}], "energy_above_that_mixture_meV_per_atom": 6}, "notes_on_the_results": {"notes": ["The relaxed crystal is itself among the listed phases, one from Alexandria.", "No lower state came from starting with parallel or opposed spins."]}, "run_times": {"relaxation_and_ground_state": ["The learned potential PET-MAD, first guess at the structure, which DFT may not use (8 atoms): 17 s on 4 vCPUs (Intel Xeon).", "Our DFT code, r²SCAN single point (8 atoms, 64 k-points, spin-polarised): 9 s on 4 vCPUs (AMD EPYC).", "Our DFT code, r²SCAN relaxation (8 atoms, 294 k-points, 5 steps): 12 s on 4 vCPUs (AMD EPYC).", "Our DFT code, r²SCAN single point, 10 runs (8 atoms): from 7 s (294 k-points, light settings) to 15 s (294 k-points, spin-polarised, light settings) on 4 vCPUs (AMD EPYC), summing to 2.0 min.", "Our DFT code, r²SCAN single point with band energies (8 atoms, 384 k-points, bands at 178 k-points): 15 s on 4 vCPUs (AMD EPYC).", "Our DFT code, r²SCAN single point with density of states (8 atoms, 144 k-points, 1,152-point k-mesh for the density of states): 18 s on 4 vCPUs (AMD EPYC).", "Our DFT code, r²SCAN+SOC single point with density of states (8 atoms, 144 k-points, 1,152-point k-mesh for the density of states): 19 s on 16 vCPUs (AMD EPYC).", "Together these used 18 vCPU-minutes."]}}